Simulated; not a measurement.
{"material": "amorphous SiO₂/largely crystalline HfO₂ with an oxide layer of 75% Zr and 25% Na", "family": "dipole layers between amorphous silica and largely crystalline hafnia", "design": {"dopant": "Zr", "codopant": "Na", "share": 25}, "added_cations_1e14_per_cm2": {"Na": 1.81, "Zr": 5.44}, "method": "Learned potentials made this structure. NEP89 quenched the two films, and PET-MAD relaxed them, and then, with every mass set to 25 u, melted the middle of the stack at 5000 K, held it at 3200 K for 4.5 ps, cooled it to 1400 K in 9 ps and then to 100 K, and relaxed it. r²SCAN at 500 eV (PAW, Γ point, dipole correction) then relaxed it for up to 12 steps, towards 0.12 eV/Å. Atoms tagged 0 stayed where the potentials put them, and those tagged 2 moved as one body. The undoped stacks' and crystalline oxides' values were calculated beforehand in the DFT code, with the same PAW files. A threshold shift is the vacuum step of a blank, which is the same stack with a layer of HfO₂, less this stack's.", "check_against_measurements": "This method missed its check: for six elements, differences between mean shifts were 0.32 V off, where 0.25 was allowed and predicting no change gives 0.44. That supports a large change's direction, and not its size. The other quantities are unchecked. No measured shift was compared for Na. No measured shift was compared for Zr.", "limits": "There is no silicon channel, gate metal or fixed charge, and the layer was put at the interface by hand. The potentials have no explicit long-range electrostatics. PET-MAD's energies favour large dipoles more than r²SCAN's do, so it probably exaggerates differences between layers. The slab's free faces can set its gap. The melt's height is fixed by an assumed volume for each oxide, which the added thickness mostly repeats.", "note": "This is one small glass. Its step scatters from glass to glass by 0.6 to 1.2 V, depending on the layer, so only the mean of many is a prediction. A state's shares are as the DFT code divides it among the atoms, and another division would give other shares.", "zero_of_the_shifts": "The blank only adds HfO₂ to HfO₂, which should shift nothing, yet its vacuum step lies 0.26 ± 0.05 V from that of the stack with no layer, for an unknown cause. So the zero of these shifts is unsure by about that much, and those from the blank were mostly more negative than the measured ones.", "threshold_shift_of_all_cells_V": {"mean": -0.462, "standard_error": 0.076, "cells": 128, "mean_from_the_stack_with_no_layer": -0.198}, "r2SCAN": {"vacuum_step_hafnia_less_silica_eV": -0.709, "slab_gap_eV": 4.448, "highest_filled_state_shares": {"O": 0.96, "Si": 0.0, "Hf": 0.04, "Zr": 0.0, "Na": 0.0}, "lowest_empty_state_shares": {"O": 0.39, "Si": 0.0, "Hf": 0.61, "Zr": 0.0, "Na": 0.0}, "threshold_shift_V": -0.816, "largest_force_left_eV_per_angstrom": 0.085, "dopants": {"Na": {"effective_coordination_number": 4.88, "oxygen_bond_angstrom": 2.4, "share_of_its_oxygens_on_Si": 0.64, "share_of_its_oxygens_on_Hf": 0.55}, "Zr": {"effective_coordination_number": 4.95, "oxygen_bond_angstrom": 2.067, "share_of_its_oxygens_on_Si": 0.38, "share_of_its_oxygens_on_Hf": 0.54}}, "Si_O_Si_bridges": 41, "oxygens_on_one_Si": 14, "O_O_bonds": 0}, "structure_from_the_learned_potentials": {"cell_angstrom": [10.5, 10.5, 29.0], "elements": "O Si Si O O O Si O O O O Si O Si Si O Si Si O O O Si Si O O O O O O O O O Si O O O Si Si O O O Si O O O O Si O Si O Si O O O O Si O O Si Si O O Si Si O O Si O Si O O O Hf O O Hf O O Hf O O O Hf Hf Hf O O Hf O O Hf O O Hf O O O Hf O O O O O O Hf Hf O O O O O O O O O O O Hf Hf O O O O O O Hf Hf O O Hf O O Hf Hf Hf O O O O Hf O Hf Hf Hf O O O O O O Zr Na O Na O O Zr O Zr Zr O O Zr O Zr", "tags": "110111100111101011111011101101111001010000000011000001100111110010010000122122112221122122111222111111122111211212221221112122122211222221111221111111111111111111111", "positions_angstrom": [[1.277, 2.507, 9.912], [1.786, 7.944, 9.5], [0.545, 3.571, 8.926], [10.182, 2.767, 12.074], [0.068, 4.744, 9.947], [7.456, 2.26, 11.772], [6.533, 9.198, 11.333], [4.433, 6.752, 5.339], [5.133, 9.379, 5.835], [7.837, 9.19, 10.298], [4.85, 5.523, 9.573], [10.096, 6.171, 10.577], [9.162, 8.97, 14.41], [8.955, 9.348, 6.975], [7.03, 4.519, 14.697], [5.259, 4.156, 5.395], [3.839, 7.933, 11.874], [8.102, 10.11, 13.976], [6.58, 3.014, 15.158], [5.581, 10.314, 10.659], [5.057, 3.505, 12.1], [8.358, 6.497, 8.229], [0.02, 9.047, 15.331], [5.287, 2.182, 10.0], [1.942, 3.776, 12.333], [4.256, 7.725, 7.776], [8.722, 6.508, 9.789], [0.438, 7.559, 10.286], [6.817, 6.023, 8.153], [4.666, 0.874, 13.682], [10.017, 5.936, 12.147], [7.35, 0.227, 15.272], [5.878, 0.811, 9.421], [9.848, 2.943, 7.952], [9.446, 10.3, 8.189], [7.21, 5.504, 15.981], [4.066, 5.213, 5.773], [1.322, 2.505, 11.557], [5.896, 3.523, 7.805], [5.955, 1.586, 5.88], [10.474, 4.151, 5.662], [6.244, 3.152, 6.259], [1.408, 8.662, 8.012], [2.59, 8.597, 5.772], [10.284, 9.016, 6.05], [8.441, 7.936, 7.549], [6.185, 3.03, 11.076], [9.468, 0.703, 10.769], [6.064, 0.06, 6.493], [7.864, 3.404, 6.073], [1.165, 8.214, 6.479], [2.559, 4.74, 5.325], [1.379, 4.453, 7.828], [7.466, 1.055, 9.212], [1.869, 1.129, 12.162], [1.242, 4.994, 6.277], [0.971, 6.608, 6.308], [2.431, 6.494, 9.205], [8.945, 1.668, 11.971], [8.612, 10.487, 9.591], [3.484, 6.44, 12.429], [6.917, 4.165, 10.163], [9.262, 3.897, 6.737], [3.867, 6.323, 8.566], [2.894, 8.522, 10.615], [5.434, 0.229, 7.993], [4.122, 8.143, 6.178], [1.554, 5.514, 14.221], [6.134, 4.733, 8.866], [9.126, 5.378, 7.379], [7.634, 10.082, 6.336], [3.843, 5.244, 7.372], [7.02, 9.916, 17.148], [5.465, 7.726, 21.858], [5.464, 10.449, 21.665], [0.164, 0.446, 18.22], [8.965, 7.725, 21.857], [7.217, 5.239, 23.619], [0.202, 5.825, 18.333], [4.841, 2.212, 17.681], [8.967, 10.449, 21.665], [0.214, 2.799, 23.669], [8.965, 3.946, 23.246], [5.317, 3.211, 19.33], [10.488, 4.486, 13.454], [3.714, 5.24, 23.62], [8.963, 2.475, 21.857], [3.639, 5.977, 18.047], [3.714, 8.048, 23.672], [7.214, 2.798, 23.675], [9.071, 8.381, 19.668], [0.5, 7.57, 15.826], [9.201, 7.233, 18.057], [8.966, 9.196, 23.248], [0.215, 8.048, 23.671], [0.216, 10.49, 23.622], [7.146, 8.105, 16.695], [1.951, 3.014, 19.662], [5.766, 4.873, 18.37], [5.006, 10.474, 16.529], [9.394, 2.031, 17.826], [7.166, 2.519, 19.877], [0.198, 6.975, 20.073], [0.214, 5.24, 23.62], [1.965, 3.946, 23.246], [3.919, 0.366, 18.291], [3.713, 1.734, 19.977], [8.532, 4.385, 14.035], [7.215, 10.488, 23.622], [7.226, 7.376, 19.964], [0.247, 9.506, 19.725], [8.966, 5.199, 21.662], [3.555, 6.681, 15.976], [1.966, 10.448, 21.665], [5.465, 5.2, 21.663], [5.465, 2.475, 21.859], [8.587, 9.966, 18.503], [5.465, 3.946, 23.246], [7.214, 6.611, 22.146], [3.708, 6.932, 20.039], [8.76, 4.801, 18.353], [1.792, 2.018, 17.912], [1.965, 2.474, 21.857], [5.837, 10.015, 18.821], [3.715, 2.799, 23.672], [3.714, 1.359, 22.148], [9.065, 3.089, 19.417], [7.215, 8.047, 23.673], [1.964, 5.199, 21.663], [1.965, 9.195, 23.247], [2.095, 9.949, 18.091], [1.933, 7.091, 18.233], [0.214, 6.61, 22.145], [5.466, 9.196, 23.248], [0.213, 1.36, 22.146], [1.964, 7.726, 21.855], [3.715, 10.49, 23.623], [3.706, 9.476, 19.877], [0.374, 4.253, 19.608], [1.983, 8.493, 19.655], [1.731, 4.762, 17.286], [7.214, 1.36, 22.148], [3.714, 6.611, 22.145], [5.33, 8.283, 19.757], [1.341, 9.341, 14.385], [3.708, 3.568, 15.011], [0.216, 1.709, 20.04], [5.454, 7.98, 11.506], [10.302, 10.24, 16.378], [2.786, 1.231, 15.456], [7.251, 6.257, 17.763], [8.863, 2.196, 15.562], [5.781, 5.245, 13.908], [5.71, 7.274, 15.096], [8.952, 0.876, 13.373], [3.459, 4.284, 19.287], [3.932, 4.612, 13.24], [7.116, 9.508, 12.824], [2.212, 7.287, 14.722], [1.97, 3.117, 16.067], [5.214, 7.291, 18.05], [3.504, 8.759, 13.257], [2.798, 0.231, 13.694], [0.403, 3.109, 14.961], [5.0, 1.745, 15.403]]}, "structure_after_r2SCAN": {"cell_angstrom": [10.5, 10.5, 29.0], "elements": "O Si Si O O O Si O O O O Si O Si Si O Si Si O O O Si Si O O O O O O O O O Si O O O Si Si O O O Si O O O O Si O Si O Si O O O O Si O O Si Si O O Si Si O O Si O Si O O O Hf O O Hf O O Hf O O O Hf Hf Hf O O Hf O O Hf O O Hf O O O Hf O O O O O O Hf Hf O O O O O O O O O O O Hf Hf O O O O O O Hf Hf O O Hf O O Hf Hf Hf O O O O Hf O Hf Hf Hf O O O O O O Zr Na O Na O O Zr O Zr Zr O O Zr O Zr", "tags": "110111100111101011111011101101111001010000000011000001100111110010010000122122112221122122111222111111122111211212221221112122122211222221111221111111111111111111111", "positions_angstrom": [[1.304, 2.51, 9.87], [1.793, 7.981, 9.479], [0.545, 3.571, 8.926], [10.151, 2.855, 11.963], [0.075, 4.763, 9.942], [7.443, 2.256, 11.741], [6.493, 9.23, 11.299], [4.433, 6.752, 5.339], [5.133, 9.379, 5.835], [7.802, 9.218, 10.268], [4.847, 5.517, 9.573], [10.116, 6.217, 10.538], [9.084, 9.023, 14.308], [8.955, 9.348, 6.975], [6.957, 4.817, 14.472], [5.259, 4.156, 5.395], [3.778, 8.093, 11.837], [8.087, 10.215, 13.878], [6.501, 3.327, 14.967], [5.542, 10.341, 10.625], [5.055, 3.545, 12.06], [8.358, 6.497, 8.229], [-0.071, 9.062, 15.248], [5.273, 2.212, 9.977], [1.932, 3.855, 12.226], [4.256, 7.725, 7.776], [8.715, 6.511, 9.788], [0.424, 7.605, 10.21], [6.817, 6.023, 8.153], [4.543, 1.086, 13.523], [10.095, 6.093, 12.117], [7.318, 0.5, 15.065], [5.861, 0.842, 9.405], [9.848, 2.943, 7.952], [9.446, 10.3, 8.189], [7.114, 5.884, 15.679], [4.066, 5.213, 5.773], [1.302, 2.565, 11.509], [5.896, 3.523, 7.805], [5.955, 1.586, 5.88], [10.474, 4.151, 5.662], [6.244, 3.152, 6.259], [1.408, 8.662, 8.012], [2.59, 8.597, 5.772], [10.284, 9.016, 6.05], [8.441, 7.936, 7.549], [6.18, 3.046, 11.057], [9.474, 0.749, 10.687], [6.064, 0.06, 6.493], [7.864, 3.404, 6.073], [1.165, 8.214, 6.479], [2.559, 4.74, 5.325], [1.379, 4.453, 7.828], [7.448, 1.078, 9.18], [1.769, 1.182, 12.14], [1.242, 4.994, 6.277], [0.971, 6.608, 6.308], [2.453, 6.522, 9.242], [8.956, 1.711, 11.884], [8.588, 10.504, 9.562], [3.246, 6.65, 12.427], [6.934, 4.168, 10.147], [9.262, 3.897, 6.737], [3.867, 6.323, 8.566], [2.863, 8.643, 10.56], [5.434, 0.229, 7.993], [4.122, 8.143, 6.178], [1.54, 5.426, 14.256], [6.134, 4.733, 8.866], [9.126, 5.378, 7.379], [7.634, 10.082, 6.336], [3.843, 5.244, 7.372], [6.883, 10.264, 16.92], [5.31, 8.194, 21.551], [5.309, 10.917, 21.358], [0.029, 0.829, 17.954], [8.81, 8.193, 21.55], [7.062, 5.708, 23.312], [0.075, 6.281, 17.981], [4.716, 2.591, 17.403], [8.812, 10.917, 21.358], [0.059, 3.267, 23.362], [8.81, 4.415, 22.939], [5.176, 3.595, 19.062], [10.426, 4.558, 13.352], [3.559, 5.708, 23.313], [8.808, 2.943, 21.55], [3.544, 6.328, 17.856], [3.559, 8.516, 23.364], [7.06, 3.266, 23.368], [8.93, 8.781, 19.382], [0.36, 7.53, 15.662], [9.049, 7.654, 17.759], [8.811, 9.664, 22.941], [0.061, 8.516, 23.364], [0.061, 10.958, 23.315], [6.995, 8.469, 16.426], [1.78, 3.476, 19.33], [5.607, 5.253, 18.067], [4.892, 10.812, 16.29], [9.226, 2.381, 17.524], [7.033, 2.935, 19.595], [0.061, 7.392, 19.749], [0.059, 5.708, 23.313], [1.811, 4.414, 22.939], [3.785, 0.758, 18.055], [3.559, 2.146, 19.673], [8.46, 4.589, 13.837], [7.06, 10.957, 23.315], [7.083, 7.772, 19.66], [0.101, 9.917, 19.451], [8.812, 5.668, 21.355], [3.498, 6.902, 15.723], [1.811, 10.916, 21.358], [5.311, 5.668, 21.356], [5.311, 2.943, 21.552], [8.412, 10.366, 18.27], [5.311, 4.414, 22.939], [7.06, 7.079, 21.839], [3.561, 7.348, 19.753], [8.616, 5.2, 18.012], [1.627, 2.417, 17.622], [1.811, 2.942, 21.55], [5.698, 10.419, 18.583], [3.56, 3.267, 23.365], [3.56, 1.828, 21.841], [8.926, 3.498, 19.08], [7.061, 8.516, 23.366], [1.809, 5.668, 21.356], [1.81, 9.664, 22.94], [1.97, 10.366, 17.846], [1.831, 7.492, 17.936], [0.059, 7.078, 21.838], [5.311, 9.664, 22.941], [0.059, 1.828, 21.84], [1.81, 8.194, 21.548], [3.56, 10.958, 23.316], [3.566, 9.871, 19.622], [0.203, 4.693, 19.278], [1.841, 8.898, 19.36], [1.704, 5.078, 17.125], [7.059, 1.828, 21.841], [3.56, 7.079, 21.838], [5.191, 8.684, 19.466], [1.288, 9.37, 14.345], [3.708, 3.833, 14.809], [0.067, 2.149, 19.732], [5.394, 8.018, 11.477], [10.215, 10.273, 16.268], [2.693, 1.557, 15.308], [7.112, 6.639, 17.476], [8.663, 2.474, 15.331], [5.729, 5.509, 13.614], [5.62, 7.637, 14.752], [9.031, 0.901, 13.259], [3.374, 4.69, 19.133], [3.904, 4.767, 13.059], [7.054, 9.589, 12.778], [2.133, 7.345, 14.494], [1.879, 3.507, 15.809], [5.074, 7.684, 17.773], [3.52, 8.941, 13.204], [2.723, 0.377, 13.694], [0.243, 3.2, 14.834], [4.917, 2.062, 15.194]]}, "run_times": ["melt and quench of 2 cells with the learned potential PET-MAD, 64 runs (165 atoms): 2,110 to 6,546 s each on 4 vCPUs (AMD EPYC, Intel Xeon).", "r²SCAN relaxation, 128 runs (165 atoms): 109 to 1,124 s each on 16 vCPUs (AMD EPYC, Intel Xeon).", "HSE06 single point, 4 runs (165 atoms): 453 to 757 s each on 16 vCPUs (AMD EPYC)."]}